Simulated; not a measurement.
{"formula": "W2FeNi6", "space_group": "C2/m", "property": "plasma frequency and Fermi velocity", "method": {"name": "r²SCAN", "program": "The DFT code and BoltzTraP2 26.3.1", "known_error": "In our tests on 28 metals, its plasma frequencies missed the measured ones by 13% in the median and were mostly too high, most of all in the magnets Fe and FeSn, at 1.7 and 2.6 times the measured."}, "notes": ["BoltzTraP2 interpolated the bands from 2017 irreducible k-points. The sums over the Fermi surface are at 300 K, without spin–orbit coupling. The plasma frequency is Drude's, unscreened. All electrons are taken to have one mean free path λ, which isn't calculated. Correlations that make electrons heavier are left out.", "These are the figures of the magnetic order that is given, and can change much with that order.", "The remaining notes are on the crystal's structure and ground state.", "r²SCAN puts the magnetic metals Cr, Fe and Co too low in energy beside many of their compounds, so one that has been made can seem unstable, most of all where that element is among its competing phases.", "r²SCAN can give a metal moments that are too large, or that the real one lacks, and can choose the wrong order."], "values": {"plasma_frequency_eV": 2.29, "rms_fermi_velocity_1e5_m_per_s": 1.63, "resistivity_times_mean_free_path_1e-16_ohm_m2": 17.0, "lowest_plasma_frequency_eV": 1.99, "highest_plasma_frequency_eV": 2.57, "resistivity_times_mean_free_path_along_best_axis_1e-16_ohm_m2": 13.4, "resistivity_times_mean_free_path_along_worst_axis_1e-16_ohm_m2": 22.3}, "structure": {"cell": {"a": 10.853, "b": 3.558, "c": 5.741, "beta": 108.81}, "sites": [["W", "4i", 0.4389, 0, 0.6761], ["Fe", "2a", 0, 0, 0], ["Ni", "4i", 0.1099, 0, 0.6678], ["Ni", "4i", 0.2238, 0, 0.3317], ["Ni", "4i", 0.3327, 0, 0.0013]], "relaxed_in": "r²SCAN", "starting_structure": "a calculated one from the Alexandria database"}, "ground_state": {"method": "r²SCAN", "program": "dft", "energy_above_hull_meV_per_atom": 145, "magnetic_order": "antiferromagnetic"}, "notes_on_the_results": {"notes": ["The plasma frequency is 2.57 eV along b, 2.28 along [10−1] and 1.99 at 24° from the normal to the ab plane, with a root mean square of 2.29. On their own k-mesh, these sums have 0.88 states per eV and atom at the Fermi level.", "The resistivity times λ is 13.4 × 10⁻¹⁶ Ω m² along b, 17.5 at 4° from [10−1] and 22.3 at 27° from the normal to the ab plane, with a harmonic mean of 17.0."]}, "run_times": {"this_property": ["r²SCAN single point with band energies, 20 runs (18 atoms, 450 k-points, spin-polarised): from 47 s (bands at 145 k-points) to 92 s (bands at 262 k-points) on 16 vCPUs (AMD EPYC), summing to 23 min.", "BoltzTraP2, band interpolation and Boltzmann transport, 4 runs (18 atoms, 24 bands): from 7 s (125 irreducible k-points) to 31 s (2,017 irreducible k-points) on 4 vCPUs (AMD EPYC), summing to 57 s.", "Together these used 6.3 vCPU-hours."]}}